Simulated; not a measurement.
{"material": "amorphous Sc₀.₇Mg₀.₃O₀.₈₂N₀.₃₅ on monolayer WS₂", "family": "amorphous insulators on monolayer channels", "design": {"channel": "WS2", "host": "Sc", "guest": "Mg", "share": 0.3, "nitrogen": 0.3}, "what": "band alignment of amorphous Sc₀.₇Mg₀.₃O₀.₈₂N₀.₃₅ and monolayer WS₂, as the mean of 10 stacks", "method": "A stack is periodic, with one perfect trigonal prismatic sheet of 12 formula units between the two faces of a film of the insulator. The film was melted and quenched alone by the learned potential PET-MAD, with every mass set to 25 u, and four hydrogens on each face, which extra anions balance (two H₂O in an oxide). Restraints kept it within 21 Å, the anions apart, and each hydrogen on an anion near its face. That potential, with D3's dispersion, laid the sheet on the film and set the stack's height. Then r²SCAN+rVV10 relaxed its atoms for up to about eight steps at Γ, and r²SCAN at one other k-point lined up the sheet and the film's middle by the potentials at their atoms. The insulator's edges are medians over 5 cells of the glass alone, which PET-MAD quenched and r²SCAN relaxed. They are from PBE0 with 1/ε∞ of exact exchange, in one snapshot of PET-MAD's zero-point and 300 K vibrations. The sheet is cut from the 2H crystal, as r²SCAN+rVV10 relaxes that. Its edges are the free sheet's in HSE06, each moved as spin–orbit coupling moves r²SCAN's. The code is our DFT code, but for the crystal, the spin–orbit shifts and the glass's ε∞, which are VASP's. VASP is version 6.6.1, in our patched build r9 for the channel, and our patched build r10 for the permittivity. Stacks and cells of the glass are tested by their structures, with limits of our own, and those that fail are left out of the means. A stack fails if its film flew apart in the melt, if its film is polarised, if it holds a molecule of N₂, or if it partly crystallised. A cell of the glass fails for either of the last two reasons, and also counts as partly crystallised if neighbouring cations' bond-order vectors q₆ overlap by over 0.5 on average. One with a bond between two anions is also run in r²SCAN on 2×2×2 k-points, and fails unless it has a gap of at least 0.5 eV there. Any that fail several tests are counted under only one. The method's own check against measurements was made without these tests. A film counts as polarised if its ions' formal charges, such as −2 for O, add up to a dipole of over 15 e Å, or if its potential varies by over 1 eV with depth. That potential is r²SCAN's at the atoms, less the bulk glass's, averaged over each of six layers 3 Å deep, and without the part that the two surfaces share in the median of this design's films. PET-MAD gives forces in two ways, as the gradient of its energy and by a quicker direct prediction, which needn't agree with it. The glass alone was quenched with the gradient. The stacks, and the glasses in the method's own check against measurements, were quenched with the direct forces. The optical permittivity is from r²SCAN in VASP.", "check_against_measurements": {"summary": "This method failed its check, against 20 barriers for holes by photoemission on MoS₂ and WS₂ of one or more layers. A change of insulator was 1.31 eV off (root mean square), where 0.5 was allowed and predicting no change gives 1.28. The values were 1.0 eV off, and the worst, one each of TiO₂ and ZnO, 2.5 eV. Three changes of channel on silica were 0.95 eV off, against 0.57. Six conduction edges by internal photoemission were from 0.4 eV too low to 1.4 eV too high. These figures are from before hydrogen was tethered to the anions in the melt. The channel's gap, which the barrier for electrons subtracts, is unchecked, as are the density, the permittivity and the bonds.", "properties": {}}, "caveats": ["A stack has a gap if r²SCAN gives it over 0.3 eV at its one k-point. The others are averaged in, and the mean is unsound if they are the majority.", "By our own rule, a cell is partly crystallised if its cations' strongest Bragg peak is over half a perfect crystal's. Glassy ones have 0.15 to 0.4 of it, and some lie between.", "The hybrid's gaps of these glasses can miss those of real films by about 2 eV either way. Silica's is 9.9 eV against a measured 8.9 (Afanas'ev and Stesmans, 2000).", "The quick quench leaves defects in some films, such as molecules of water, or silicon with under four anions."], "caution": "Some of these results are doubtful; see the notes after them.", "percent_of_stacks_with_a_gap": 100.0, "channel_gap_ev": 2.09, "values": {"electron_barrier_ev": 2.302, "hole_barrier_ev": -0.34, "insulator_gap_ev": 4.052, "density_g_cm3": 3.471, "optical_permittivity": 4.699}, "standard_errors_of_sampling": {"electron_barrier_ev": 0.119, "hole_barrier_ev": 0.127, "insulator_gap_ev": 0.042, "density_g_cm3": 0.041, "optical_permittivity": 0.057}, "standard_deviation_between_stacks_ev": 0.367, "with_the_glass_edges_from": {"r2scan": {"electron_barrier_ev": 1.84, "hole_barrier_ev": -0.975}, "hse06": {"electron_barrier_ev": 2.16, "hole_barrier_ev": -0.479}, "dielectric_dependent_pbe0_at_rest": {"electron_barrier_ev": 2.358, "hole_barrier_ev": -0.25}}, "tests_of_the_structures": {"stacks": {"calculated": 16, "passed": 10, "partly_crystallised": 5, "polarised": 1}, "cells_of_the_glass": {"calculated": 6, "passed": 5, "partly_crystallised": 1}}, "estimate_for_four_sheets": {"how": "No such stack was calculated. Four free sheets' edges are placed by the potentials at their outermost sheet's atoms, in the monolayer's line-up. They are from a 6×6 k-mesh, which can widen the gap by about 0.1 eV.", "electron_barrier_ev": 2.337, "hole_barrier_ev": 0.041, "channel_gap_ev": 1.674}, "definitions": "The barrier for holes is the channel's valence edge less the insulator's, and that for electrons is the insulator's conduction edge less the channel's. By our own rule, the glass's valence edge passes over one filled level for every 20 anions, which in oxides usually puts it 0.2 to 0.7 eV under the highest, and with nitrogen can put it further. Its conduction edge passes over up to as many empty levels that are spread over fewer than ten atoms.", "notes_on_the_results": {"caveats": ["The barriers rest on the dipoles of the film's faces, which the potential and the assumed amount of hydrogen set, and the standard errors leave that out. The potential feels no long-range field, and nothing keeps a film unpolarised. So a stack's barriers are for the film's middle, between faces whose own can differ by up to 1 eV in the stacks that count. An insulator that is grown on a sheet may meet it quite differently, and its screening of the sheet's gap isn't included."]}, "run_times": ["r²SCAN and HSE06 on the channel in our DFT code, 2 runs (3 to 12 atoms): 22 to 28 s each on 16 vCPUs (AMD EPYC, Intel Xeon).", "melt and quench of the film with PET-MAD, 16 runs (142 atoms): 1,561 to 2,789 s each on 4 vCPUs (AMD EPYC).", "relaxation of the sheet on the film with PET-MAD and D3, 16 runs (178 atoms): 333 to 704 s each on 4 vCPUs (AMD EPYC).", "r²SCAN+rVV10 relaxation of the stack in our DFT code, 16 runs (178 atoms): 73 to 138 s each on 16 vCPUs (AMD EPYC, Intel Xeon).", "melt, quench and vibrations of the glass with PET-MAD, on its energy's gradient, 6 runs (115 atoms): 2,660 to 3,699 s each on 4 vCPUs (AMD EPYC, Intel Xeon).", "r²SCAN relaxation of the glass in our DFT code, 6 runs (115 atoms): 99 to 549 s each on 16 vCPUs (AMD EPYC, Intel Xeon).", "levels of the glass in our DFT code, once with HSE06 and twice with dielectric-dependent PBE0, 6 runs (115 atoms): 257 to 575 s each on 16 vCPUs (AMD EPYC, Intel Xeon)."]}